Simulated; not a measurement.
{"formula": "K2PbZr3O8", "space_group": "R3m", "property": "refractive index and optical absorption", "method": {"name": "r²SCAN with spin–orbit coupling, by independent particles, with the shift that would give HSE06's gap without the coupling, and without excitons, local fields or phonons", "program": "dft", "known_error": "In our tests it missed 15 measured gaps of compounds of Tl, Pb or Bi by 0.4 eV on average, mostly too low, and eight refractive indices were 4% too high."}, "notes": ["Each transition is smeared by 0.1 eV, which limits how well an onset is placed.", "The remaining notes are on the crystal's structure and ground state.", "The gap in r²SCAN is typically 20 to 30% too narrow, by our tests.", "With spin–orbit coupling a gap in r²SCAN is usually too narrow, so it needn't be nearer the real one than the gap without."], "values": {"refractive_index_at_long_wavelengths": 1.93, "electronic_permittivity": 3.72, "refractive_index_at_589_nm": 1.98, "refractive_index_at_589_nm_by_polarisation": {"across c": 2.03, "along c": 1.87}, "birefringence_at_long_wavelengths": 0.142, "birefringence_at_589_nm": 0.155, "abbe_number": 28, "onset_of_direct_absorption_at_1_per_μm_eV": 4.79, "onset_above_band_gap_eV": 0.13, "onset_of_direct_absorption_at_10_per_μm_eV": 4.91, "direct_absorption_at_589_nm_per_μm": 0, "efficiency_of_an_ideal_solar_cell_0.5_μm_thick_by_direct_absorption_percent": 0.0}, "structure": {"cell": {"a": 6.504, "c": 19.363}, "sites": [["K", "3a", 0, 0, 0], ["K", "3a", 0, 0, 0.3682], ["Pb", "3a", 0, 0, 0.6096], ["Zr", "9b", 0.1693, 0.8307, 0.8309], ["O", "3a", 0, 0, 0.2239], ["O", "3a", 0, 0, 0.7814], ["O", "9b", 0.147, 0.853, 0.1111], ["O", "9b", 0.1775, 0.8225, 0.5573]], "relaxed_in": "r²SCAN", "starting_structure": "a calculated one from the Alexandria database"}, "ground_state": {"method": "r²SCAN", "program": "dft", "energy_above_hull_meV_per_atom": 69, "magnetic_order": "none"}, "notes_on_the_results": {"notes": ["Every transition is moved up by 0.84 eV, which without the coupling would make the least direct gap 5.00 eV, as in HSE06. The coupling narrows r²SCAN's least direct gap by 0.21 eV, to 3.96 eV, which the shift makes 4.79 eV. It narrows r²SCAN's band gap by 0.11 eV, and the same change turns the 4.77 eV in HSE06 into 4.66 eV.", "Up to 12 eV, the mean ε₂, smoothed by 0.1 eV, has peaks of 1.8 at 5.1 eV, 5.4 at 6.3 eV and 6.1 at 7.1 eV.", "Without the coupling, by the same functional and shift, absorption would reach 1 per μm at 5.06 eV, which is 0.29 eV above its band gap of 4.77 eV; the index at 589 nm would be 1.97; the Abbe number would be 29.1; a film's efficiency would be 0.0%.", "The onsets share the error of HSE06's gap. In our tests on crystals other than halides to which it gave 4 to 6 eV, HSE06 missed 14 measured band gaps by 0.4 eV on average, nearly always too narrow, and 28 edges of absorption by as much, either way."]}, "run_times": {"this_property": ["r²SCAN single point (14 atoms, 50 k-points): 7 s on 4 vCPUs (Intel Xeon).", "HSE06 single point with band energies (14 atoms, 25 k-points, bands at 4 k-points): 28 s on 16 vCPUs (Intel Xeon).", "r²SCAN+SOC single point with band energies (14 atoms, 50 k-points, with a search for the band edges over many further k-points): 22 s on 16 vCPUs (Intel Xeon).", "r²SCAN+SOC single point with independent-particle optics (14 atoms, 108 k-points, 6,912-point k-mesh for the optics, 244 bands): 21 min on 16 vCPUs (Intel Xeon).", "r²SCAN single point with independent-particle optics (14 atoms, 108 k-points, 6,912-point k-mesh for the optics, 122 bands): 4.9 min on 16 vCPUs (Intel Xeon).", "r²SCAN single point with independent-particle optics (14 atoms, 108 k-points, 122 bands, k·p interpolation between the k-points): 45 s on 4 vCPUs (Intel Xeon).", "Together these used 7.2 vCPU-hours."]}}